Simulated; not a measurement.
{"formula": "CaTiN2", "space_group": "P4/nmm", "property": "electric field gradients and quadrupole couplings", "method": {"name": "r²SCAN", "program": "dft", "known_error": "In our tests on 74 crystals, 83 quadrupole couplings of various elements lay typically 10% from the measured ones, and within 25% four times in five, though small ones can be far off."}, "notes": ["The gradients are for atoms at rest. Vzz is the tensor's principal value of largest size. A coupling is the size of eQVzz/h, for the isotope's tabulated quadrupole moment Q (Stone, IAEA, INDC(NDS)-0833, 2021). A site's number counts its element's sites in the structure's order.", "The remaining notes are on the crystal's structure and ground state.", "A measured crystal that otherwise matches it is reported with a distortion to a lower symmetry, which the calculated one lacks.", "The gap in r²SCAN is typically 20 to 30% too narrow, by our tests."], "structure": {"origin_choice": 2, "cell": {"a": 3.779, "c": 7.528}, "sites": [["Ca", "2c", 0.25, 0.25, 0.3501], ["Ti", "2c", 0.25, 0.25, 0.9076], ["N", "2a", 0.75, 0.25, 0], ["N", "2c", 0.25, 0.25, 0.6638]], "relaxed_in": "r²SCAN", "starting_structure": "a calculated one from the Alexandria database"}, "values": {"sites": {"Ca": {"Vzz_1e21_V_per_m2": 0.58, "asymmetry": 0.0, "isotope": "43Ca", "quadrupole_coupling_size_MHz": 0.577, "highest_NQR_line_MHz": 0.124}, "Ti": {"Vzz_1e21_V_per_m2": 0.53, "asymmetry": 0.0, "isotope": "49Ti", "quadrupole_coupling_size_MHz": 3.19, "highest_NQR_line_MHz": 0.683}, "N1": {"Vzz_1e21_V_per_m2": 1.01, "asymmetry": 0.0, "Vzz_axis": "along c", "isotope": "14N", "quadrupole_coupling_size_MHz": 0.499, "highest_NQR_line_MHz": 0.375}, "N2": {"Vzz_1e21_V_per_m2": -2.63, "asymmetry": 0.0, "Vzz_axis": "along c (towards a neighbouring Ti)", "isotope": "14N", "quadrupole_coupling_size_MHz": 1.3, "highest_NQR_line_MHz": 0.976}}}, "ground_state": {"method": "r²SCAN", "program": "dft", "energy_above_hull_meV_per_atom": 0, "magnetic_order": "none"}, "notes_on_the_results": {"notes": ["By Löwdin's projections, N1's p orbital along the axis of Vzz holds 1.47 electrons, and the two across it 1.41 each on average; N2's p orbital along the axis of Vzz holds 1.41 electrons, and the two across it 1.43 each on average. These counts move charge from anions to cations, so they compare only between sites with like neighbours, and to about 0.03 electron. In our tests an imbalance of under 0.2 electron followed the gradient poorly."]}, "run_times": {"this_property": ["r²SCAN single point with electric field gradients (8 atoms, 384 k-points): 8 s on 4 vCPUs (AMD EPYC).", "r²SCAN single point (8 atoms, 384 k-points): 10 s on 4 vCPUs (AMD EPYC).", "Together these used 72 vCPU-seconds."]}}